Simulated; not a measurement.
{"formula": "DyCu4Au", "space_group": "F-43m", "property": "surface energy and work function", "of": {"face": "(1 0 0)", "terminations": ["Dy, with 2 Cu at 0.88 Å beneath it as cut", "2 Cu, with Au at 0.89 Å beneath it as cut"]}, "method": {"name": "r²SCAN on a slab", "program": "our DFT code", "known_error": "In our r²SCAN tests, work functions were 0.2 eV too low on average and up to 0.7 (37 faces of 16 crystals), and five elements' mean surface energies within 21% of measurement; compounds' are untested."}, "notes": ["The surface stress is rough: in our test on one face of a metal, it went from 0.8 to 1.9 N/m with the mesh and the thickness.", "The cut breaks 24.1 Dy–Cu (2.92 Å), 16.1 Cu–Au (2.92 Å), 16.1 Cu–Cu (2.47 Å) and 8.0 Dy–Au (3.05 Å) bonds per nm², for the two new faces together.", "The slab's two sides differ, so its energy and stress are their means, and any pair of numbers is in the order of the terminations.", "The slab is bare and stoichiometric. A learned potential (PET-OMat) chose its cut and starting positions, from which r²SCAN relaxed it, with its middle held. A reconstruction may have been missed, and no other thickness was tried.", "The values leave out spin–orbit coupling.", "The remaining notes are on the crystal's structure and ground state.", "Dy is calculated as trivalent, with its 4f electrons held in the core, so their moment and levels are left out. Its PAW file is pslibrary's, regenerated with an added f projector that was set by agreement with VASP.", "The ground state's values with spin–orbit coupling are our DFT code's without it, plus the changes that VASP finds in r²SCAN, since our DFT code can't add it with our PAW files that hold 4f electrons in the core."], "structure": {"cell": {"a": 7.049}, "sites": [["Dy", "4a", 0, 0, 0], ["Cu", "16e", 0.6241, 0.6241, 0.6241], ["Au", "4c", 0.25, 0.25, 0.25]], "relaxed_in": "r²SCAN", "starting_structure": "a calculated one from the Open Quantum Materials Database", "slab": {"atoms": 24, "thickness_A": 14.1, "surface_cell": {"a": 4.98, "b": 4.98, "gamma": 90.0}}}, "values": {"mean_surface_energy_J_per_m2": 1.65, "work_function_eV": [2.76, 4.21], "mean_tensile_surface_stress_averaged_over_directions_N_per_m": 1.7, "outer_atoms_move_out_from_slab_middle_A": [{"Dy": -0.14}, {"Cu": -0.14}]}, "ground_state": {"method": "r²SCAN", "program": "our DFT code", "energy_above_hull_meV_per_atom": 0, "magnetic_order_without_4f_moments": "none"}, "notes_on_the_results": {"notes": ["Another cut of this face gives 1.59 J/m², as the mean of its two sides.", "Another cut of this face gives 1.56 J/m²."]}, "run_times": {"this_property": ["The learned potential PET-OMat, first guess at the structure, which DFT may not use (6 atoms): 11 s on 4 vCPUs (Intel Xeon).", "The learned potential PET-OMat, screening and relaxations of candidate slabs, 3 runs (at most 112 atoms): from 38 s (1 face) to 2.9 min (7 faces) on 16 vCPUs (AMD EPYC), summing to 4.5 min.", "Our DFT code, r²SCAN relaxation in a fixed cell, 7 runs (cell with vacuum): from 18 s (24 atoms, 64 k-points, 4 steps) to 96 s (48 atoms, 32 k-points, 4 steps) on 16 vCPUs (AMD EPYC), summing to 5.8 min.", "Our DFT code, r²SCAN single point, 9 runs: from 24 s (24 atoms, 121 k-points, cell with vacuum) to 90 s (48 atoms, 66 k-points, cell with vacuum) on 16 vCPUs, summing to 8.1 min.", "Our DFT code, r²SCAN single point, 3 runs (6 atoms): from 64 s (1,936 k-points) to 3.4 min (2,288 k-points) on 4 vCPUs (AMD EPYC), summing to 6.4 min.", "Together these used 5.3 vCPU-hours.", "These runs were for 7 cuts of its faces together."]}}